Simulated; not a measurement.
{"formula": "Ca2BiO2(AsO4)", "space_group": "Cmc2_1", "property": "surface energy and band edges", "of": {"face": "(1 3 0)", "termination": "CaO, with O at 0.15 Å beneath it as cut"}, "method": {"name": "r²SCAN on a slab, with HSE06 for the band edges that are marked so", "program": "dft", "known_error": "In our tests on ten faces, ionisation energies were on average 0.4 eV off in HSE06 and 0.8 in r²SCAN, and up to 1.1 and 1.7 too low (MgO), and seven faces' affinities 0.3 and 0.4 eV off on average, and up to 0.9 and 1.2; the surface energy is untested."}, "notes": ["The band edges are the crystal's own, and leave out the face's states in the gap.", "The cut breaks 12.3 Ca–O (2.29 to 2.75 Å) bonds per nm², for the two new faces together.", "The slab is bare and stoichiometric. A learned potential (PET-OMat) chose its cut and starting positions, from which r²SCAN relaxed it, with its middle held. A reconstruction may have been missed.", "The remaining notes are on the crystal's structure and ground state.", "With spin–orbit coupling a gap in r²SCAN is usually too narrow, so it needn't be nearer the real one than the gap without."], "values": {"surface_energy_J_per_m2": 0.62, "ionisation_energy_eV": 5.59, "electron_affinity_eV": 1.79, "ionisation_energy_hse06_eV": 6.07, "electron_affinity_hse06_eV": 1.54, "gap_at_face_eV": 3.33, "filled_surface_states_above_valence_top_eV": 0.36, "empty_surface_states_below_conduction_bottom_eV": 0.12, "tensile_surface_stress_averaged_over_directions_N_per_m": -0.2, "outer_atoms_move_out_from_slab_middle_A": {"Ca": -0.34, "O": -0.15}}, "structure": {"cell": {"a": 8.872, "b": 11.927, "c": 5.553}, "sites": [["Ca", "8b", 0.1973, 0.1061, 0], ["Bi", "4a", 0, 0.4099, 0.0096], ["As", "4a", 0, 0.1821, 0.4561], ["O", "4a", 0, 0.0522, 0.3276], ["O", "4a", 0, 0.1823, 0.7599], ["O", "8b", 0.1523, 0.4977, 0.7498], ["O", "8b", 0.1566, 0.2447, 0.344]], "relaxed_in": "r²SCAN", "starting_structure": "a measured one from the Crystallography Open Database", "slab": {"atoms": 100, "thickness_A": 18.1, "surface_cell": {"a": 5.55, "b": 14.58, "gamma": 90.0}}}, "ground_state": {"method": "r²SCAN", "program": "dft", "energy_above_hull_meV_per_atom": 0, "magnetic_order": "none"}, "notes_on_the_results": {"notes": ["The values leave out spin–orbit coupling, which takes the crystal's gap from 3.80 to 3.45 eV, and can move both band edges.", "The remaining notes are on the crystal's structure and ground state.", "Without spin–orbit coupling, a wide gap in r²SCAN of an oxide of Bi is typically within about 10% of the measured edge of absorption."]}, "run_times": {"this_property": ["The learned potential PET-OMat, first guess at the structure, which DFT may not use (20 atoms): 9 s on 4 vCPUs (Intel Xeon).", "The learned potential PET-OMat, screening and relaxations of candidate slabs, 3 runs (at most 128 atoms): from 2.1 min (1 face) to 9.0 min (12 faces) on 16 vCPUs (Intel Xeon), summing to 15 min.", "r²SCAN relaxation in a fixed cell, 6 runs (cell with vacuum): from 29 s (40 atoms, 6 k-points, 6 steps) to 2.2 min (100 atoms, 6 k-points, 6 steps) on 16 vCPUs (AMD EPYC), summing to 5.8 min.", "r²SCAN single point, 7 runs: from 24 s (20 atoms, 56 k-points) to 76 s (40 atoms, 12 k-points, cell with vacuum) on 4 vCPUs (AMD EPYC), summing to 4.9 min.", "r²SCAN single point, 5 runs (cell with vacuum): from 26 s (40 atoms, 12 k-points) to 95 s (100 atoms, 8 k-points) on 16 vCPUs (AMD EPYC), summing to 3.8 min.", "r²SCAN single point with band energies, 3 runs (cell with vacuum): from 92 s (60 atoms, 12 k-points, bands at 22 k-points) to 3.6 min (100 atoms, 8 k-points, bands at 18 k-points) on 16 vCPUs (AMD EPYC), summing to 6.8 min.", "r²SCAN single point with band energies (20 atoms, 36 k-points, bands at 1 k-point): 19 s on 4 vCPUs (AMD EPYC).", "HSE06 single point with band energies (20 atoms, 36 k-points, bands at 2 k-points): 56 s on 16 vCPUs (AMD EPYC).", "HSE06 single point, 3 runs (cell with vacuum): from 8.9 min (40 atoms, 6 k-points) to 47 min (60 atoms, 3 k-points) on 16 vCPUs (AMD EPYC), summing to 66 min.", "Together these used 27 vCPU-hours.", "These runs were for 3 cuts of its faces together."]}}